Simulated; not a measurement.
{"property": "binding of a point defect to a dislocation", "host": "AlAs", "host_structure": "zinc-blende", "dislocation": "30° Shockley partial", "burgers_vector": "1/6⟨112⟩, 2.32 Å long", "line": "⟨110⟩", "glide_plane": "{111}", "core": "As core", "form": "glide set, with its core atoms paired along the line", "defect": "Al vacancy", "series": ["Substitutes for Al, and its vacancy, at the 30° Shockley partial (As core) in AlAs, by defect", "Al vacancy at the dislocations of AlAs, by dislocation"], "definition": "The defect's energy in the perfect crystal less that at its best place found at the core, each over the same cell without it, so that a positive value means attraction. The defect is defined by the atoms added and removed, and may take any shape. The main value has the Fermi level at the middle of each method's own gap, and on each side the charge that HSE06 makes stable there, among those found. The cores' own bands keep their filling.", "cell": "A periodic cell of 576 atoms, 16.1 Å long along the line, has two straight dislocations of opposite sign, joined by a ribbon of intrinsic stacking fault. Each lies 19 Å from the nearest other, and the cell was strained to cancel its mean stress, except along the line. The two cores are chemically unlike, and can carry opposite charges, which shifts each one's electrostatic potential. One dislocation takes the defect.", "method": "Plane-wave PAW DFT in our DFT code, at 0 K, with no vibrations or spin–orbit coupling. Every run has a cutoff of 330 eV (the middle of its fade, and below the program's default for many elements), with our DFT code's larger frozen core for As, and Gaussian smearing of 0.01 eV. r²SCAN relaxed the structures, at its own lattice. The values in HSE06 and a dielectric-dependent r²SCAN hybrid (12.1% exact exchange, which is 1/ε∞ in r²SCAN) are single points on those. Each supercell's energy follows our DFT code's search for lower electronic states, magnetic ones included. The reference is a perfect supercell of 576 atoms with the same length along the line. Forces are under 0.02 eV/Å, at the k-point (¼, ¼, ¼). Charged cells have Kumagai and Oba's correction, with r²SCAN's static permittivity (a mean of 10.3), and the two cells are aligned by the potential at the atoms farthest from the cores. A charge counts only where our own test finds its carriers bound to the defect, and not spread through the cell or along a core. A carrier that only a hybrid's own relaxation would trap is missed.", "search": "At the core the learned potential PET-MAD made 67 relaxations, from unlike sites and from random leaps. At each charge of the main search another learned potential relaxed 47 starts. In 148 more in all, a neighbour had filled the vacancy. DFT relaxed 34 structures: the lowest of those and some sites picked for their strain or bonding, and at other charges its own lowest and some with a bond opened. The perfect crystal was searched likewise, with 21 in DFT.", "known_errors": "This kind of calculation missed its small check against measurements. In Si, r²SCAN binds neutral O 44% and neutral B 90% more strongly than measured, and neutral Au 53% more weakly, though measurements average over sites. A weaker check of sites, mostly against images of nitride alloys, passed with 9 of 10: in eight cases in GaN, AlN and diamond (four from one experiment) r²SCAN puts the solute on the observed side of the core, as its size alone would, and in GaN it picks the dislocation that gathers more Al, but not the one that gathers more Mg. Binding energies in other hosts, and the charge levels, are unchecked. In 15 repeats, a cell with 1.8 times the atoms changed r²SCAN's binding by 0.025 eV (3%) on average, and by up to 0.08 eV (20%) for a charged dopant in GaAs. In 5, a longer line changed it by 0.016 eV (1%) on average. In 29 random cases, two searches from different seeds, one twice as wide and neither with exchanges of atoms, gave main values within 0.05 eV in 25. For a vacancy and an interstitial in SiC they differed by 0.6 and 0.7 eV (19 and 66%). In 6 cases the energy at some charge differed by over 0.1 eV, so the other charges and the levels are less sure. On 67 bindings in 14 semiconductors, r²SCAN in VASP differed by 0.024 eV (2%) on average, and at most by 0.18 eV (43%), for Cu in InP. That leaves out five in which VASP ended in another spin state, and those in which it gave no value. In 58 tests of r²SCAN, PBEsol and RPBE on small cells, these settings gave forces within 0.5% of those at 600 eV with the default cores.", "doubts": ["A charged defect's binding here includes the electrostatic potential of a charged line, which depends on the distance to the other core, and in a real crystal on its screening."], "charge": {"at_the_core": -2, "in_the_perfect_crystal": -2}, "binding_energy_eV": {"r²SCAN": 1.28, "HSE06": 1.3, "dielectric-dependent r²SCAN hybrid": 1.33}, "agreement": "All find attraction. They span 0.05 eV, or 4% of their mean size.", "by_charge": {"+3": {"r²SCAN at the core": "changes the other dislocation's bonds, probably by passing carriers to it", "r²SCAN in the perfect crystal": "1 As at 2.28 Å from the defect's middle, 0.0 μB"}, "+2": {"r²SCAN at the core": "not calculated", "r²SCAN in the perfect crystal": "1 As + 3 Al at 2.29–2.66 Å from the defect's middle, 1.0 μB"}, "+1": {"r²SCAN at the core": "1 Al + 2 As at 2.16–2.45 Å from the defect's middle, 0.0 μB", "r²SCAN in the perfect crystal": "3 Al + 1 As at 2.18–2.37 Å from the defect's middle, 0.0 μB", "binding_eV": {"r²SCAN": 1.54, "HSE06": 1.48}}, "0": {"r²SCAN at the core": "2 Al + 2 As at 1.83–2.45 Å from the defect's middle, 1.0 μB", "r²SCAN in the perfect crystal": "4 As at 2.41–2.43 Å from the defect's middle, 3.0 μB", "binding_eV": {"r²SCAN": 1.12}}, "−1": {"r²SCAN at the core": "4 As at 2.32–2.45 Å from the defect's middle, 0.0 μB", "r²SCAN in the perfect crystal": "4 As at 2.22–2.51 Å from the defect's middle, 2.0 μB", "binding_eV": {"r²SCAN": 1.22, "HSE06": 1.22}}, "−2": {"r²SCAN at the core": "4 As at 2.32–2.48 Å from the defect's middle, 1.0 μB", "r²SCAN in the perfect crystal": "4 As at 2.24–2.47 Å from the defect's middle, 1.0 μB", "binding_eV": {"r²SCAN": 1.28, "HSE06": 1.3}}, "−3": {"r²SCAN at the core": "4 As at 2.28–2.43 Å from the defect's middle, 0.0 μB", "r²SCAN in the perfect crystal": "4 As at 2.24 Å from the defect's middle, 0.0 μB", "binding_eV": {"r²SCAN": 1.21, "HSE06": 1.23}}}, "charge_levels": {"about": "Transitions between the charges that count, in eV above the perfect crystal's valence edge, so with no shallow, hydrogen-like ones. HSE06 has only the charges that r²SCAN makes stable in or near its gap, at the core or in the crystal. The core's are given only within the window in which the clean core stays neutral, as judged by the clean array's bands and by opening a bond to trap two carriers.", "r²SCAN": {"crystal's_gap": 1.81, "in_the_perfect_crystal": {"+3/+1": 0.27, "+1/0": 0.34, "0/−1": 0.56, "−1/−2": 0.85, "−2/−3": 1.19}, "window": [0.69, 1.05], "at_the_core": {"−1/−2": 0.78}, "binding_eV_with_the_Fermi_level_at_the_window's_ends": [1.22, 1.28]}, "HSE06": {"crystal's_gap": 2.09, "in_the_perfect_crystal": {"+3/+1": 0.5, "+1/−1": 0.79, "−1/−2": 1.03, "−2/−3": 1.37}, "window": [0.68, 1.34], "at_the_core": {"+1/−1": 0.92, "−1/−2": 0.95}, "binding_eV_with_the_Fermi_level_at_the_window's_ends": [1.48, 1.3]}}, "by_place": {"about": "r²SCAN's binding at each unlike place that it relaxed, with the charge −3 there and in the perfect crystal. A vacancy that hopped has no volume here.", "columns": ["x from the core's middle (Å)", "y", "the clean site's volume (% over the crystal's)", "nearest atoms", "binding (eV)"], "rows": [[1.9, 0.1, 7.8, "4 As at 2.28–2.43 Å from the defect's middle", 1.21], [-1.9, -0.1, null, "3 As at 1.66–2.64 Å from the defect's middle", 1.16], [-2.3, 0.1, 7.2, "4 As at 2.32–2.40 Å from the defect's middle", 1.15], [2.0, 0.1, -0.8, "4 As at 2.08–2.35 Å from the defect's middle", 0.94], [0.7, -0.5, null, "2 As + 1 Al at 1.48–2.42 Å from the defect's middle", 0.33], [-8.9, 10.0, 0.1, "4 As at 2.24–2.26 Å from the defect's middle", -0.04, "between the dislocations"]]}, "structures_in_r²SCAN": {"about": "Of the main states. Atoms are given in Å from the middle of the defect, with z along the line, and at the core y normal to {111}. The crystal's nearest neighbours are 2.46 Å apart.", "clean_core": {"period_ang": 8.03, "in_8.03_ang_of_line": {"rings_of_3_4_5_or_7_atoms": {"5": 3}, "atoms_without_their_four_usual_neighbours": {"As bonded to 3 Al and 1 As": 2}}, "shortest_and_longest_bonds_ang": {"Al–As": [2.41, 2.55], "As–As": [2.53, 2.53]}, "least_and_greatest_bond_angle_deg": [91, 125]}, "at_the_core": {"ang_from_the_core's_middle": 2.3, "side": "level with its middle", "clean_site's_Voronoi_volume_percent_over_the_crystal's": 7.2, "clean_site's_neighbours": {"As": 4}, "electron's_potential_energy_at_the_clean_site_over_the_far_atoms'_eV": -0.46, "nearest_atoms": "4 As at 2.32–2.48 Å from the defect's middle", "ang_off_its_site": 0.0, "host_atoms_that_moved_over_0.3_bonds": 0, "moment_added_to_the_cell_muB": 1.0, "charge_correction_eV": 0.29, "atoms": ["As -1.03 -0.76 1.94", "As 0.36 2.24 0.65", "As 1.84 -0.94 -1.20", "As -1.22 -0.94 -1.94", "Al -0.79 3.17 -1.30", "Al -3.44 0.00 -1.68", "Al -0.09 -0.01 -3.86", "Al 1.99 -3.30 -0.42", "Al -1.35 -3.17 2.00", "Al -3.31 -0.04 2.27", "Al -0.23 -0.01 4.12", "Al 4.09 -0.03 -0.75", "As -0.27 -4.15 -0.05", "Al -1.38 -3.36 -2.06", "As 0.29 2.41 -3.42", "Al -0.81 3.27 2.50", "Al 2.57 3.21 0.88", "As -3.19 2.45 -1.49", "As 2.08 -1.07 -3.69"]}, "in_the_perfect_crystal": {"nearest_atoms": "4 As at 2.24–2.47 Å from the defect's middle", "ang_off_its_site": 0.0, "host_atoms_that_moved_over_0.3_bonds": 0, "moment_added_to_the_cell_muB": 1.0, "charge_correction_eV": 0.29, "atoms": ["As 0.03 2.23 0.04", "As -2.10 -0.77 0.04", "As 1.08 -0.77 -1.81", "As 1.16 -0.82 2.02", "Al -1.08 3.21 -1.88", "Al -3.39 -0.05 -1.88", "Al 0.07 -0.05 -3.89", "Al -1.10 3.26 1.91", "Al -3.44 -0.05 1.91", "Al 2.20 3.26 -0.01", "Al -2.34 -3.16 -0.01", "Al 3.37 -0.04 -2.04", "Al 1.16 -3.16 -2.04", "Al 3.45 0.02 1.96", "Al 1.13 -3.27 1.96", "Al -0.03 0.02 3.99"]}}, "run_times": ["r²SCAN relaxation of the host alone in the dipole's cell, with a search for lower electronic states, in our DFT code (576 atoms): 28 s on one H100.", "a search of a defect's sites and shapes, with the learned potential PET-MAD, 2 runs (576 atoms): 143 s each on 16 vCPUs (Intel Xeon).", "r²SCAN relaxation of the defect in the dipole's cell, with a search for lower electronic states, in our DFT code, 34 runs (575 atoms): 27 to 254 s each on one H100.", "relaxations with a learned potential, and not DFT, 24 runs (575 atoms): 4 to 11 s each on one shared H100.", "HSE06 single point of the defect in the dipole's cell, with a search for lower electronic states, in our DFT code, 4 runs (575 atoms): 47 to 60 s each on one H100.", "HSE06 single point of the host alone in the dipole's cell, with a search for lower electronic states, in our DFT code (576 atoms): 48 s on one H100.", "r²SCAN relaxation of carriers that the clean core traps, in the dipole's cell, with a search for lower electronic states, in our DFT code, 2 runs (576 atoms): 32 to 42 s each on one H100.", "HSE06 single point of carriers that the clean core traps, in the dipole's cell, with a search for lower electronic states, in our DFT code (576 atoms): 60 s on one H100.", "dielectric-dependent r²SCAN hybrid single point of the defect in the dipole's cell, with a search for lower electronic states, in our DFT code (575 atoms): 69 s on one H100.", "dielectric-dependent r²SCAN hybrid single point of the host alone in the dipole's cell, with a search for lower electronic states, in our DFT code (576 atoms): 67 s on one H100.", "r²SCAN relaxation of the host alone in the perfect supercell, with a search for lower electronic states, in our DFT code (576 atoms): 24 s on one H100.", "r²SCAN relaxation of the defect in the perfect supercell, with a search for lower electronic states, in our DFT code, 21 runs (575 atoms): 27 to 171 s each on one H100.", "HSE06 single point of the defect in the perfect supercell, with a search for lower electronic states, in our DFT code, 6 runs (575 atoms): 46 to 97 s each on one H100.", "HSE06 single point of the host alone in the perfect supercell, with a search for lower electronic states, in our DFT code (576 atoms): 50 s on one H100.", "dielectric-dependent r²SCAN hybrid single point of the defect in the perfect supercell, with a search for lower electronic states, in our DFT code (575 atoms): 65 s on one H100.", "dielectric-dependent r²SCAN hybrid single point of the host alone in the perfect supercell, with a search for lower electronic states, in our DFT code (576 atoms): 72 s on one H100."]}